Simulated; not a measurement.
{"material": "amorphous Si₀.₈P₀.₂O₂.₁ on monolayer MoSe₂", "family": "amorphous insulators on monolayer channels", "design": {"channel": "MoSe2", "host": "Si", "guest": "P", "share": 0.2, "nitrogen": 0}, "what": "one periodic stack of amorphous Si₀.₈P₀.₂O₂.₁ and monolayer MoSe₂, with two interfaces", "formula": "Mo12H8O88P8Se24Si32", "method": "A stack is periodic, with one perfect trigonal prismatic sheet of 12 formula units between the two faces of a film of the insulator. The film was melted and quenched alone by the learned potential PET-MAD, with every mass set to 25 u, and four hydrogens on each face, which extra anions balance (two H₂O in an oxide). Restraints kept it within 21 Å, the anions apart, and each hydrogen on an anion near its face. That potential, with D3's dispersion, laid the sheet on the film and set the stack's height. Then r²SCAN+rVV10 relaxed its atoms for up to about eight steps at Γ, and r²SCAN at one other k-point lined up the sheet and the film's middle by the potentials at their atoms. The insulator's edges are medians over 6 cells of the glass alone, which PET-MAD quenched and r²SCAN relaxed. They are from PBE0 with 1/ε∞ of exact exchange, in one snapshot of PET-MAD's zero-point and 300 K vibrations. The sheet is cut from the 2H crystal, as r²SCAN+rVV10 relaxes that. Its edges are the free sheet's in HSE06, each moved as spin–orbit coupling moves r²SCAN's. The code is our DFT code, but for the crystal, the spin–orbit shifts and the glass's ε∞, which are VASP's.", "check_against_measurements": {"summary": "This method failed its check, against 20 barriers for holes by photoemission on MoS₂ and WS₂ of one or more layers. A change of insulator was 1.31 eV off (root mean square), where 0.5 was allowed and predicting no change gives 1.28. The values were 1.0 eV off, and the worst, one each of TiO₂ and ZnO, 2.5 eV. Three changes of channel on silica were 0.95 eV off, against 0.57. Six conduction edges by internal photoemission were from 0.4 eV too low to 1.4 eV too high. These figures are from before hydrogen was tethered to the anions in the melt. The channel's gap, which the barrier for electrons subtracts, is unchecked, as are the density, the permittivity and the bonds.", "properties": {}}, "caveats": ["The barriers rest on the dipoles of the film's faces, which the potential and the assumed amount of hydrogen set, and the standard errors leave that out. The potential feels no long-range field, and nothing keeps a film unpolarised. So a stack's barriers are for the film's middle, between faces whose own can differ by 2 eV. An insulator that is grown on a sheet may meet it quite differently, and its screening of the sheet's gap isn't included.", "A stack has a gap if r²SCAN gives it over 0.3 eV at its one k-point. The others are averaged in, and the mean is unsound if they are the majority.", "By our own rule, a cell is partly crystallised if its cations' strongest Bragg peak is over half a perfect crystal's. Glassy ones have 0.15 to 0.4 of it, and some lie between.", "The hybrid's gaps of these glasses can miss those of real films by about 2 eV either way. Silica's is 9.9 eV against a measured 8.9 (Afanas'ev and Stesmans, 2000).", "The quick quench leaves defects in some films, such as molecules of water, or silicon with under four anions."], "this_stack": {"electron_barrier_ev": 3.505, "hole_barrier_ev": 3.922, "r2scan_gap_at_one_k_point_ev": 0.034}, "mean_of_all_stacks": {"electron_barrier_ev": 2.487, "hole_barrier_ev": 4.941, "percent_with_a_gap": 81.25}, "partly_crystallised": false, "strongest_bragg_peak_of_the_cations": 0.185, "closest_pair_across_without_hydrogen": {"atoms": "Se–O", "angstrom": 2.88}, "hydrogens_on_no_anion": 0, "oxygens_with_two_or_more_hydrogens": 0, "silicons_with_under_four_anions": 0, "quench_ps": 13.8, "structure_from_learned_potential": {"lattice_angstrom": [[11.46, 0.0, 0.0], [-5.73, 9.924, 0.0], [0.0, 0.0, 28.331]], "sites_fractional": [["Mo", 0.1592, 0.6488, 0.0527], ["Se", 0.8238, 0.3139, 0.9951], ["Se", 0.8239, 0.3165, 0.1125], ["Mo", 0.325, 0.9822, 0.0539], ["Se", 0.9913, 0.6493, 0.9947], ["Se", 0.9934, 0.6476, 0.1104], ["Mo", 0.1593, 0.1483, 0.0553], ["Se", 0.824, 0.8173, 0.9969], ["Se", 0.8248, 0.8129, 0.1133], ["Mo", 0.3247, 0.4825, 0.0536], ["Se", 0.9894, 0.1448, 0.9994], ["Se", 0.9925, 0.1501, 0.114], ["Mo", 0.4902, 0.815, 0.0547], ["Se", 0.1561, 0.4791, 0.9949], ["Se", 0.1589, 0.4838, 0.112], ["Mo", 0.4924, 0.3157, 0.0533], ["Se", 0.1581, 0.9834, 0.9957], ["Se", 0.1582, 0.9803, 0.1128], ["Mo", 0.658, 0.6484, 0.0542], ["Se", 0.3236, 0.314, 0.9956], ["Se", 0.3277, 0.3182, 0.112], ["Mo", 0.8227, 0.9804, 0.0565], ["Se", 0.4923, 0.6496, 0.9957], ["Se", 0.4906, 0.6477, 0.1126], ["Mo", 0.6573, 0.1485, 0.0541], ["Se", 0.3267, 0.817, 0.9952], ["Se", 0.3225, 0.8143, 0.1121], ["Mo", 0.8246, 0.4815, 0.0529], ["Se", 0.4928, 0.1493, 0.9948], ["Se", 0.4909, 0.1494, 0.1122], ["Mo", 0.992, 0.8155, 0.0539], ["Se", 0.6582, 0.4822, 0.9945], ["Se", 0.6589, 0.4818, 0.112], ["Mo", 0.9908, 0.3154, 0.0547], ["Se", 0.658, 0.9808, 0.9971], ["Se", 0.6551, 0.9822, 0.1137], ["O", 0.244, 0.3818, 0.7758], ["P", 0.82, 0.742, 0.3316], ["Si", 0.1932, 0.4215, 0.6746], ["O", 0.1188, 0.4913, 0.5374], ["O", 0.8562, 0.7601, 0.4964], ["Si", 0.2753, 0.515, 0.2779], ["O", 0.8712, 0.4519, 0.7287], ["O", 0.1992, 0.1484, 0.6014], ["O", 0.6826, 0.7246, 0.3509], ["O", 0.0626, 0.4326, 0.689], ["Si", 0.2858, 0.2577, 0.2563], ["O", 0.7329, 0.1152, 0.8222], ["O", 0.192, 0.9246, 0.631], ["O", 0.2349, 0.4547, 0.6198], ["O", 0.7136, 0.4395, 0.2362], ["O", 0.3324, 0.8001, 0.3924], ["O", 0.8084, 0.2348, 0.6761], ["O", 0.8129, 0.0226, 0.6798], ["Si", 0.5911, 0.3287, 0.2681], ["O", 0.5468, 0.7875, 0.6346], ["O", 0.401, 0.6355, 0.7883], ["O", 0.5521, 0.3012, 0.735], ["Si", 0.8353, 0.553, 0.6116], ["O", 0.9336, 0.88, 0.3261], ["Si", 0.9536, 0.7683, 0.5391], ["O", 0.4175, 0.9097, 0.6299], ["Si", 0.5804, 0.4854, 0.5759], ["O", 0.2468, 0.9668, 0.3598], ["O", 0.3341, 0.0542, 0.277], ["Si", 0.0671, 0.5913, 0.5597], ["O", 0.3836, 0.7409, 0.4746], ["Si", 0.5448, 0.9122, 0.6063], ["Si", 0.8341, 0.5874, 0.2508], ["O", 0.5047, 0.4642, 0.3695], ["O", 0.0477, 0.9206, 0.5574], ["O", 0.9443, 0.8094, 0.8989], ["P", 0.0852, 0.0689, 0.8218], ["O", 0.8896, 0.8901, 0.7358], ["O", 0.4208, 0.6398, 0.2642], ["O", 0.6813, 0.6891, 0.8938], ["O", 0.8907, 0.6738, 0.2029], ["Si", 0.191, 0.243, 0.7453], ["O", 0.1527, 0.5409, 0.263], ["O", 0.9603, 0.0467, 0.8513], ["O", 0.3261, 0.5293, 0.7057], ["O", 0.6215, 0.3512, 0.4116], ["Si", 0.463, 0.0323, 0.271], ["O", 0.4495, 0.319, 0.2546], ["O", 0.6792, 0.0571, 0.6174], ["P", 0.8199, 0.1302, 0.6429], ["O", 0.6304, 0.5457, 0.5242], ["O", 0.8766, 0.6084, 0.6643], ["P", 0.142, 0.4497, 0.3726], ["O", 0.4582, 0.9364, 0.2282], ["P", 0.656, 0.7496, 0.62], ["O", 0.4795, 0.481, 0.7536], ["O", 0.9736, 0.7168, 0.7486], ["Si", 0.966, 0.1749, 0.8809], ["O", 0.6786, 0.4417, 0.6027], ["O", 0.588, 0.1853, 0.2637], ["O", 0.8337, 0.1167, 0.9138], ["O", 0.8121, 0.3678, 0.8202], ["O", 0.9093, 0.2715, 0.7621], ["Si", 0.8638, 0.9129, 0.6821], ["O", 0.9493, 0.5807, 0.2809], ["Si", 0.6937, 0.6753, 0.4898], ["O", 0.8596, 0.6846, 0.5831], ["O", 0.6661, 0.6262, 0.4354], ["Si", 0.4788, 0.7496, 0.5184], ["Si", 0.9303, 0.8151, 0.775], ["O", 0.1068, 0.2477, 0.9095], ["O", 0.9316, 0.501, 0.5906], ["O", 0.2624, 0.4942, 0.3357], ["Si", 0.3058, 0.8662, 0.347], ["Si", 0.5925, 0.4378, 0.7648], ["Si", 0.0869, 0.5974, 0.3011], ["O", 0.2186, 0.1623, 0.2105], ["O", 0.7694, 0.659, 0.2837], ["O", 0.2202, 0.176, 0.3059], ["P", 0.3676, 0.5201, 0.7587], ["O", 0.0562, 0.51, 0.3497], ["Si", 0.2445, 0.5519, 0.5765], ["Si", 0.8134, 0.6972, 0.8693], ["O", 0.3901, 0.6156, 0.551], ["Si", 0.916, 0.3476, 0.7131], ["O", 0.8202, 0.5605, 0.8708], ["O", 0.7213, 0.5591, 0.7391], ["Si", 0.1027, 0.9871, 0.6088], ["O", 0.7389, 0.8367, 0.5812], ["O", 0.97, 0.2885, 0.8449], ["O", 0.6338, 0.3845, 0.3222], ["O", 0.4732, 0.6696, 0.4001], ["O", 0.4152, 0.1268, 0.5999], ["O", 0.0431, 0.6951, 0.5273], ["O", 0.4513, 0.9491, 0.3192], ["O", 0.2561, 0.3809, 0.2531], ["Si", 0.3612, 0.2331, 0.6073], ["O", 0.2028, 0.6647, 0.5939], ["O", 0.4197, 0.2167, 0.3582], ["Si", 0.715, 0.4011, 0.8575], ["O", 0.4312, 0.3576, 0.5713], ["P", 0.5501, 0.353, 0.3697], ["O", 0.0637, 0.1329, 0.7753], ["O", 0.5745, 0.5955, 0.6117], ["O", 0.0623, 0.93, 0.8043], ["Si", 0.3538, 0.0028, 0.638], ["O", 0.9379, 0.1893, 0.6124], ["O", 0.4046, 0.2912, 0.6608], ["P", 0.8428, 0.2521, 0.8128], ["Si", 0.5779, 0.6185, 0.3908], ["O", 0.2918, 0.1851, 0.7418], ["Si", 0.4141, 0.2112, 0.7069], ["O", 0.5203, 0.8817, 0.5505], ["O", 0.0656, 0.3078, 0.3837], ["O", 0.2139, 0.1511, 0.8464], ["O", 0.816, 0.743, 0.8144], ["O", 0.3953, 0.0679, 0.6906], ["O", 0.989, 0.9567, 0.6478], ["O", 0.1954, 0.7522, 0.3122], ["O", 0.1548, 0.2711, 0.6929], ["O", 0.6569, 0.3069, 0.9007], ["Si", 0.8633, 0.5845, 0.72], ["Si", 0.2952, 0.0998, 0.3271], ["O", 0.6116, 0.4159, 0.8192], ["O", 0.6106, 0.7539, 0.4967], ["Si", 0.3532, 0.6903, 0.4209], ["O", 0.7361, 0.7661, 0.6665], ["O", 0.2146, 0.5446, 0.4161], ["H", 0.1433, 0.1652, 0.1967], ["H", 0.9632, 0.7652, 0.2061], ["H", 0.431, 0.7274, 0.2584], ["H", 0.4893, 0.9754, 0.1974], ["H", 0.0224, 0.7994, 0.8967], ["H", 0.1748, 0.2347, 0.8927], ["H", 0.7563, 0.1049, 0.8955], ["H", 0.6135, 0.6836, 0.8724]]}, "structure_after_r2scan": {"lattice_angstrom": [[11.46, 0.0, 0.0], [-5.73, 9.924, 0.0], [0.0, 0.0, 28.331]], "sites_fractional": [["Mo", 0.152, 0.6239, 0.0529], ["Se", 0.8178, 0.2916, 0.9947], ["Se", 0.8172, 0.2914, 0.1122], ["Mo", 0.3168, 0.9571, 0.0537], ["Se", 0.9841, 0.6242, 0.9942], ["Se", 0.9851, 0.6215, 0.1109], ["Mo", 0.1518, 0.1238, 0.0542], ["Se", 0.8167, 0.7914, 0.9959], ["Se", 0.8163, 0.7892, 0.1127], ["Mo", 0.316, 0.4572, 0.0529], ["Se", 0.9818, 0.1192, 0.997], ["Se", 0.9848, 0.1241, 0.1133], ["Mo", 0.4834, 0.7891, 0.0539], ["Se", 0.1486, 0.4556, 0.9943], ["Se", 0.1506, 0.4572, 0.1121], ["Mo", 0.4853, 0.2901, 0.0529], ["Se", 0.15, 0.9568, 0.9951], ["Se", 0.1502, 0.9558, 0.1127], ["Mo", 0.6509, 0.6235, 0.0538], ["Se", 0.3171, 0.2896, 0.9945], ["Se", 0.3201, 0.293, 0.1113], ["Mo", 0.8149, 0.9559, 0.0552], ["Se", 0.4846, 0.6239, 0.9947], ["Se", 0.4828, 0.6221, 0.1123], ["Mo", 0.6518, 0.1245, 0.0533], ["Se", 0.3186, 0.7915, 0.9946], ["Se", 0.3164, 0.7896, 0.1122], ["Mo", 0.8157, 0.4568, 0.0529], ["Se", 0.4846, 0.123, 0.9942], ["Se", 0.4847, 0.124, 0.112], ["Mo", 0.9834, 0.7893, 0.0538], ["Se", 0.6501, 0.4574, 0.9938], ["Se", 0.6506, 0.4564, 0.1121], ["Mo", 0.9835, 0.2891, 0.0538], ["Se", 0.6501, 0.9555, 0.9954], ["Se", 0.6481, 0.9569, 0.113], ["O", 0.2413, 0.3839, 0.7763], ["P", 0.8212, 0.7557, 0.3315], ["Si", 0.2038, 0.4229, 0.6733], ["O", 0.1187, 0.4964, 0.54], ["O", 0.8585, 0.763, 0.4973], ["Si", 0.2806, 0.5361, 0.2761], ["O", 0.887, 0.4643, 0.7224], ["O", 0.1987, 0.1516, 0.6045], ["O", 0.6795, 0.7255, 0.3497], ["O", 0.0796, 0.4478, 0.6836], ["Si", 0.2889, 0.2742, 0.2583], ["O", 0.7367, 0.1079, 0.8043], ["O", 0.1895, 0.9238, 0.6301], ["O", 0.2463, 0.4549, 0.6184], ["O", 0.7187, 0.4607, 0.2369], ["O", 0.3416, 0.8167, 0.3922], ["O", 0.8231, 0.2474, 0.6709], ["O", 0.8184, 0.0309, 0.6804], ["Si", 0.5962, 0.3494, 0.2687], ["O", 0.5427, 0.7876, 0.6345], ["O", 0.3987, 0.6387, 0.7863], ["O", 0.5431, 0.2922, 0.7383], ["Si", 0.8341, 0.5599, 0.6135], ["O", 0.9351, 0.8936, 0.3351], ["Si", 0.9555, 0.7739, 0.5406], ["O", 0.4183, 0.9143, 0.631], ["Si", 0.5805, 0.4885, 0.5763], ["O", 0.253, 0.9818, 0.36], ["O", 0.338, 0.0712, 0.277], ["Si", 0.0723, 0.5989, 0.564], ["O", 0.3874, 0.7524, 0.4751], ["Si", 0.5445, 0.9155, 0.6072], ["Si", 0.8439, 0.6069, 0.2505], ["O", 0.5014, 0.4711, 0.3725], ["O", 0.045, 0.927, 0.5586], ["O", 0.9435, 0.7966, 0.8984], ["P", 0.076, 0.0704, 0.8252], ["O", 0.8844, 0.8914, 0.7382], ["O", 0.4222, 0.6609, 0.2594], ["O", 0.6803, 0.6585, 0.8968], ["O", 0.9098, 0.6896, 0.2029], ["Si", 0.1825, 0.2422, 0.7471], ["O", 0.1524, 0.5545, 0.2626], ["O", 0.951, 0.0486, 0.8545], ["O", 0.3385, 0.5225, 0.7048], ["O", 0.6339, 0.3702, 0.4113], ["Si", 0.4677, 0.0508, 0.2706], ["O", 0.4534, 0.3374, 0.2557], ["O", 0.6802, 0.0585, 0.6186], ["P", 0.8252, 0.1323, 0.6409], ["O", 0.6276, 0.5499, 0.5244], ["O", 0.8612, 0.6189, 0.6658], ["P", 0.1534, 0.4673, 0.3712], ["O", 0.4635, 0.9575, 0.2272], ["P", 0.6547, 0.7524, 0.6213], ["O", 0.4803, 0.478, 0.7608], ["O", 0.9705, 0.7207, 0.7494], ["Si", 0.9515, 0.18, 0.8803], ["O", 0.6804, 0.4445, 0.6016], ["O", 0.5922, 0.2055, 0.2655], ["O", 0.8197, 0.1292, 0.9123], ["O", 0.8072, 0.3604, 0.8079], ["O", 0.9328, 0.2863, 0.7553], ["Si", 0.8626, 0.9162, 0.6842], ["O", 0.95, 0.5943, 0.284], ["Si", 0.6959, 0.6817, 0.4907], ["O", 0.8576, 0.6884, 0.5834], ["O", 0.6711, 0.6373, 0.4357], ["Si", 0.4813, 0.7566, 0.5186], ["Si", 0.9248, 0.8152, 0.7773], ["O", 0.0918, 0.2582, 0.9093], ["O", 0.9394, 0.5139, 0.5967], ["O", 0.2753, 0.5245, 0.3343], ["Si", 0.3119, 0.8811, 0.3469], ["Si", 0.5886, 0.4273, 0.7693], ["Si", 0.0894, 0.6102, 0.302], ["O", 0.2103, 0.1702, 0.2157], ["O", 0.7863, 0.6907, 0.2807], ["O", 0.2295, 0.1958, 0.3089], ["P", 0.3697, 0.5193, 0.7596], ["O", 0.0601, 0.5206, 0.35], ["Si", 0.2488, 0.5544, 0.5769], ["Si", 0.8144, 0.6807, 0.8695], ["O", 0.3923, 0.6198, 0.5498], ["Si", 0.9326, 0.3613, 0.707], ["O", 0.8277, 0.5472, 0.8673], ["O", 0.7193, 0.546, 0.7438], ["Si", 0.101, 0.99, 0.6104], ["O", 0.7377, 0.8394, 0.5826], ["O", 0.9594, 0.285, 0.8399], ["O", 0.6398, 0.4098, 0.3224], ["O", 0.4791, 0.6835, 0.4011], ["O", 0.415, 0.1309, 0.6019], ["O", 0.0486, 0.7029, 0.5314], ["O", 0.4551, 0.9645, 0.3181], ["O", 0.2629, 0.3997, 0.254], ["Si", 0.3611, 0.2369, 0.6096], ["O", 0.211, 0.6679, 0.5969], ["O", 0.433, 0.2288, 0.358], ["Si", 0.7261, 0.3875, 0.8531], ["O", 0.431, 0.3607, 0.5732], ["P", 0.5575, 0.3686, 0.3703], ["O", 0.0564, 0.1335, 0.7779], ["O", 0.5765, 0.5981, 0.6131], ["O", 0.0522, 0.9305, 0.8082], ["Si", 0.3508, 0.004, 0.6388], ["O", 0.9381, 0.1799, 0.6084], ["O", 0.4036, 0.2939, 0.6633], ["P", 0.8444, 0.2479, 0.8021], ["Si", 0.5791, 0.6271, 0.392], ["O", 0.2826, 0.1833, 0.7432], ["Si", 0.4062, 0.2082, 0.7092], ["O", 0.5204, 0.8868, 0.5513], ["O", 0.0864, 0.324, 0.3804], ["O", 0.2057, 0.1536, 0.8487], ["O", 0.81, 0.7328, 0.8159], ["O", 0.3852, 0.0653, 0.6919], ["O", 0.9883, 0.9554, 0.6505], ["O", 0.1994, 0.7647, 0.3134], ["O", 0.1485, 0.2704, 0.694], ["O", 0.6932, 0.2824, 0.893], ["Si", 0.8616, 0.5876, 0.7208], ["Si", 0.3027, 0.1159, 0.328], ["O", 0.607, 0.4002, 0.8234], ["O", 0.6137, 0.7612, 0.4975], ["Si", 0.3592, 0.7054, 0.4211], ["O", 0.7322, 0.7715, 0.6685], ["O", 0.2206, 0.5601, 0.4156], ["H", 0.1749, 0.2012, 0.1909], ["H", 0.9559, 0.7865, 0.2042], ["H", 0.4322, 0.7479, 0.2528], ["H", 0.4874, 0.9952, 0.1959], ["H", 0.0305, 0.8094, 0.8901], ["H", 0.1618, 0.2448, 0.8949], ["H", 0.7566, 0.1598, 0.9028], ["H", 0.6079, 0.6519, 0.8778]]}, "definitions": "The barrier for holes is the channel's valence edge less the insulator's, and that for electrons is the insulator's conduction edge less the channel's. By our own rule, the glass's valence edge passes over one filled level for every 20 anions, which in oxides usually puts it 0.2 to 0.7 eV under the highest, and with nitrogen can put it further. Its conduction edge passes over up to as many empty levels that are spread over fewer than ten atoms.", "run_times": ["r²SCAN and HSE06 on the channel in our DFT code, 2 runs (3 to 12 atoms): 10 to 58 s each on 16 vCPUs (AMD EPYC).", "melt, quench and vibrations of the glass with PET-MAD, 6 runs (124 atoms): 1,257 to 6,115 s each on 4 vCPUs (AMD EPYC, Intel Xeon).", "r²SCAN relaxation of the glass in our DFT code, 6 runs (124 atoms): 129 to 330 s each on 16 vCPUs (AMD EPYC, Intel Xeon).", "levels of the glass in our DFT code, once with HSE06 and twice with dielectric-dependent PBE0, 6 runs (124 atoms): 301 to 378 s each on 16 vCPUs (AMD EPYC).", "melt and quench of the film with PET-MAD, 16 runs (136 atoms): 2,021 to 2,510 s each on 4 vCPUs (AMD EPYC).", "relaxation of the sheet on the film with PET-MAD and D3, 16 runs (172 atoms): 573 to 1,009 s each on 4 vCPUs (AMD EPYC).", "r²SCAN+rVV10 relaxation of the stack in our DFT code, 16 runs (172 atoms): 79 to 192 s each on 16 vCPUs (AMD EPYC, Intel Xeon)."]}